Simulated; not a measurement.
{"formula": "Sr2Cu3O4I2", "space_group": "I4/mmm", "property": "band gap", "method": {"name": "HSE06, without phonons or spin–orbit coupling", "program": "dft", "known_error": "In our tests on nine magnetic oxides of copper, HSE06's gap was always wider than the measured one, by 1.4 eV on average."}, "notes": ["The least direct gap is taken within one spin.", "Spin–orbit coupling, which is left out, may narrow this gap.", "In our tests on 207 iodides, it took 0.2 eV off the gap in the median, and up to 0.5.", "HSE06 with spin–orbit coupling isn't set up here for magnets.", "Coordinates of k are in the reciprocal axes of the conventional cell.", "The remaining notes are on the crystal's structure and ground state.", "r²SCAN can choose the wrong magnetic order, or give one to a crystal that really has none."], "caution": "The crystal's structure or ground state is in some doubt; see the notes after the results.", "structure": {"cell": {"a": 5.526, "c": 14.492}, "sites": [["Sr", "4e", 0, 0, 0.381], ["Cu", "2a", 0, 0, 0], ["Cu", "4c", 0, 0.5, 0], ["O", "8h", 0.2498, 0.2498, 0], ["I", "4d", 0, 0.5, 0.25]], "relaxed_in": "r²SCAN", "starting_structure": "a guess, made by putting other elements into a known structure and scaling its cell"}, "values": {"band_gap_eV": 2.3, "gap_type": "indirect", "valence_top_at": "zone-boundary point k = (0, 0, 1)", "conduction_bottom_at": "zone-boundary point k = (0.5, 0.5, 0.5)", "least_direct_gap_eV": 2.53, "least_direct_gap_at": "zone-boundary point k = (0.5, 0.5, 0.5)", "band_gap_with_spin_orbit_eV": null, "sizes_of_the_largest_moments_within_atomic_spheres_μB": {"Cu": 0.73}}, "ground_state": {"method": "r²SCAN", "program": "dft", "energy_above_hull_meV_per_atom": 18, "band_gap_eV": 0.06, "band_gap_with_spin_orbit_eV": 0.06, "magnetic_order": "ferrimagnetic", "kind_of_order_is_decided_in_this_method": false}, "notes_on_the_results": {"notes": ["Both edges belong to the majority spin.", "The remaining notes are on the crystal's structure and ground state.", "The magnetic order is undecided, since the lowest states are too close to rank with confidence."]}, "run_times": {"this_property": ["HSE06 single point with band energies, 2 runs (11 atoms, 32 k-points, spin-polarised): 25 s (bands at 3 k-points) and 43 s (bands at 4 k-points) on 16 vCPUs (Intel Xeon)."]}}